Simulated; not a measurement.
{"formula": "LiInTe2", "space_group": "I-42d", "property": "formation and cohesive energy", "units": {"formation energy": "eV per atom", "cohesive energy": "eV per atom"}, "notes": ["These energies are for 0 K, without zero-point motion, and without spin–orbit coupling unless their method names it.", "The starting structure is a calculated one from the Materials Project, with 8 atoms in the primitive cell.", "A method without structure_from relaxed the crystal itself. Its time sums all of its runs on this crystal, with any search of magnetic orders. A method with structure_from starts from that ground state, whose runs its time leaves out, and so does one with relaxed_again_from, which then relaxes the crystal by its own method. Runs on elements and free atoms, which many crystals share, are mostly left out too. Machines differ, so like runs' times can differ severalfold. K-points are counted before symmetry."], "calculated": {"the local density approximation": [{"method": "LDA", "program": "our DFT code", "notes": ["Its PAW files were made for PBE, and in tests two programs' LDA formation energies typically differed by 0.01 eV per atom, and by 0.02 in oxides."], "values": {"formation energy": -0.587}, "vCPU_hours": 0.039, "longest_run": "Our DFT code, LDA single point with band energies (8 atoms, 36 k-points, bands at 39 k-points): 10 s on 4 vCPUs (AMD EPYC)"}], "GGAs": [{"method": "AM05", "program": "VASP 6.6.1", "values": {"formation energy": -0.593}}, {"method": "BLYP", "program": "our DFT code", "values": {"formation energy": -0.747}, "vCPU_hours": 0.056, "longest_run": "Our DFT code, BLYP relaxation (8 atoms, 147 k-points, 2 steps): 10 s on 4 vCPUs (AMD EPYC)"}, {"method": "PBE", "program": "VASP 6.6.1", "values": {"formation energy": -0.634}}, {"method": "PBE", "program": "our DFT code", "values": {"formation energy": -0.636}, "vCPU_hours": 0.039, "longest_run": "Our DFT code, PBE single point with band energies (8 atoms, 32 k-points, bands at 39 k-points): 10 s on 4 vCPUs (AMD EPYC)"}, {"method": "PBEsol", "program": "our DFT code", "values": {"formation energy": -0.578}, "vCPU_hours": 0.043, "longest_run": "Our DFT code, PBEsol single point with band energies (8 atoms, 32 k-points, bands at 39 k-points): 13 s on 4 vCPUs (AMD EPYC)"}, {"method": "PBEsol", "program": "VASP 6.6.1", "values": {"formation energy": -0.575}}, {"method": "revPBE", "program": "our DFT code", "values": {"formation energy": -0.661}, "vCPU_hours": 0.054, "longest_run": "Our DFT code, revPBE single point with band energies (8 atoms, 32 k-points, bands at 39 k-points): 15 s on 4 vCPUs (AMD EPYC)"}, {"method": "RPBE", "program": "our DFT code", "values": {"formation energy": -0.659}, "vCPU_hours": 0.058, "longest_run": "Our DFT code, RPBE single point with band energies (8 atoms, 32 k-points, bands at 39 k-points): 14 s on 4 vCPUs (AMD EPYC)"}], "GGAs with dispersion forces": [{"method": "BEEF-vdW", "program": "VASP 6.6.1", "values": {"formation energy": -0.643}}, {"method": "optB86b-vdW", "program": "VASP 6.6.1", "values": {"formation energy": -0.593}}, {"method": "optB88-vdW", "program": "VASP 6.6.1", "values": {"formation energy": -0.637}}, {"method": "PBE+D3", "program": "our DFT code", "values": {"formation energy": -0.576}, "vCPU_hours": 0.042, "longest_run": "Our DFT code, PBE+D3 single point with band energies (8 atoms, 36 k-points, bands at 39 k-points): 13 s on 4 vCPUs (AMD EPYC)"}, {"method": "rev-vdW-DF2", "program": "VASP 6.6.1", "values": {"formation energy": -0.598}}, {"method": "revPBE+D3", "program": "our DFT code", "values": {"formation energy": -0.547}, "vCPU_hours": 0.041, "longest_run": "Our DFT code, revPBE+D3 single point with band energies (8 atoms, 36 k-points, bands at 39 k-points): 13 s on 4 vCPUs (AMD EPYC)"}, {"method": "rVV10", "program": "VASP 6.6.1", "values": {"formation energy": -0.598}}, {"method": "vdW-DF-cx", "program": "VASP 6.6.1", "values": {"formation energy": -0.562}}, {"method": "vdW-DF2", "program": "VASP 6.6.1", "values": {"formation energy": -0.692}}, {"method": "vdW-DF3-opt2", "program": "VASP 6.6.1", "values": {"formation energy": -0.591}}], "meta-GGAs": [{"method": "LAK", "program": "VASP 6.6.1", "values": {"formation energy": -0.791}}, {"method": "MS2", "program": "VASP 6.6.1", "values": {"formation energy": -0.635}}, {"method": "r²SCAN", "program": "our DFT code", "values": {"formation energy": -0.784, "cohesive energy": 2.91}, "vCPU_hours": 0.071, "longest_run": "Our DFT code, r²SCAN single point with band energies (8 atoms, 32 k-points, bands at 39 k-points): 16 s on 4 vCPUs (Intel Xeon Platinum 8488C)"}, {"method": "r²SCAN", "program": "VASP 6.6.1", "values": {"formation energy": -0.784, "cohesive energy": 2.91}}, {"method": "r²SCAN", "program": "ABINIT 10.8.3", "values": {"formation energy": -0.784}}, {"method": "r²SCAN+D3", "program": "our DFT code", "values": {"formation energy": -0.764}, "vCPU_hours": 0.056, "longest_run": "Our DFT code, r²SCAN+D3 single point with band energies (8 atoms, 32 k-points, bands at 39 k-points): 16 s on 4 vCPUs (AMD EPYC)"}, {"method": "r²SCAN+D4", "program": "our DFT code", "values": {"formation energy": -0.767}, "vCPU_hours": 0.053, "longest_run": "Our DFT code, r²SCAN+D4 single point with band energies (8 atoms, 32 k-points, bands at 39 k-points): 17 s on 4 vCPUs (AMD EPYC)"}, {"method": "r²SCAN+rVV10", "program": "our DFT code", "values": {"formation energy": -0.746, "cohesive energy": 3.07}, "vCPU_hours": 0.067, "longest_run": "Our DFT code, r²SCAN+rVV10 relaxation (8 atoms, 32 k-points, 6 steps): 15 s on 4 vCPUs (Intel Xeon 6975P-C)"}, {"method": "SCAN", "program": "VASP 6.6.1", "values": {"formation energy": -0.715}}, {"method": "r²SCAN+rVV10, corrected for spin–orbit coupling", "program": "our DFT code", "structure_from": "r²SCAN+rVV10", "spin_orbit_shift_from": {"formation energy": "r²SCAN+rVV10+SOC in our DFT code"}, "values": {"formation energy": -0.741}, "vCPU_hours": 0.037, "longest_run": "Our DFT code, r²SCAN+rVV10+SOC single point with band energies (8 atoms, 3×3×3 k-mesh, with a search for the band edges over many further k-points): 21 s on 4 vCPUs (Intel Xeon 6975P-C)"}, {"method": "r²SCAN, corrected for spin–orbit coupling", "program": "our DFT code", "structure_from": "r²SCAN", "spin_orbit_shift_from": {"formation energy": "r²SCAN+SOC in our DFT code"}, "values": {"formation energy": -0.779}, "vCPU_hours": 0.042, "longest_run": "Our DFT code, r²SCAN+SOC single point with band energies (8 atoms, 3×3×3 k-mesh, with a search for the band edges over many further k-points): 22 s on 4 vCPUs (Intel Xeon 6975P-C)"}], "hybrid functionals": [{"method": "B3LYP", "program": "our DFT code", "values": {"formation energy": -0.855}, "vCPU_hours": 0.56, "longest_run": "Our DFT code, B3LYP relaxation (8 atoms, 16 k-points, 6 steps): 53 s on 16 vCPUs (Intel Xeon)"}, {"method": "HSE06", "program": "our DFT code", "values": {"formation energy": -0.77}, "vCPU_hours": 0.42, "longest_run": "Our DFT code, HSE06 single point with band energies (8 atoms, 32 k-points, bands at 1 k-point): 32 s on 16 vCPUs (Intel Xeon)"}, {"method": "HSE06+D3", "program": "our DFT code", "values": {"formation energy": -0.71}, "vCPU_hours": 0.46, "longest_run": "Our DFT code, HSE06 single point with band energies (8 atoms, 75 k-points, bands at 3 k-points): 36 s on 16 vCPUs (Intel Xeon)"}, {"method": "HSEsol", "program": "our DFT code", "values": {"formation energy": -0.739}, "vCPU_hours": 1.1, "longest_run": "Our DFT code, HSEsol relaxation (8 atoms, 16 k-points, 5 steps): 2.4 min on 16 vCPUs (AMD EPYC)"}, {"method": "PBE0", "program": "our DFT code", "values": {"formation energy": -0.789}, "vCPU_hours": 0.45, "longest_run": "Our DFT code, PBE0 relaxation (8 atoms, 16 k-points, 4 steps): 43 s on 16 vCPUs (Intel Xeon)"}, {"method": "r²SCAN0", "program": "our DFT code", "values": {"formation energy": -0.883}, "vCPU_hours": 0.61, "longest_run": "Our DFT code, r²SCAN0 relaxation (8 atoms, 16 k-points, 4 steps): 53 s on 16 vCPUs (AMD EPYC)"}, {"method": "r²SCANh", "program": "our DFT code", "values": {"formation energy": -0.826}, "vCPU_hours": 0.35, "longest_run": "Our DFT code, r²SCANh relaxation (8 atoms, 16 k-points, 4 steps): 26 s on 16 vCPUs (AMD EPYC)"}, {"method": "HSE06, corrected for spin–orbit coupling", "program": "our DFT code", "structure_from": "HSE06", "spin_orbit_shift_from": {"formation energy": "r²SCAN+SOC in our DFT code"}, "values": {"formation energy": -0.765}, "vCPU_hours": 0.19, "H100_GPU_hours": 0.00095, "longest_run": "Our DFT code, HSE06+SOC single point (8 atoms, 16 k-points): 35 s on 16 vCPUs (AMD EPYC)"}]}, "without_a_value": [{"methods": ["HSE06 in VASP"], "why": "It gave no result. The electrons did not reach self-consistency."}, {"methods": ["revTPSS in VASP"], "why": "Our set-up doesn't run it."}, {"methods": ["r²SCAN-L in VASP"], "why": "Our set-up doesn't run it."}, {"methods": ["OFR2 in VASP"], "why": "Our set-up doesn't run it."}], "notes_on_the_results": {"notes_on_several_methods": [{"methods": ["PBE+D3", "revPBE+D3", "rVV10", "r²SCAN+D3", "r²SCAN+D4", "HSE06+D3"], "note": "Its formation energy is from bcc Li (space group Im-3m), fcc In (space group Fm-3m, not its usual form) and trigonal Te (space group P3_121)."}]}}